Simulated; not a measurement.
{"material": "amorphous Hf₈₉Zr₁₁ oxide", "nominal_atomic_percent": {"Hf": 29.67, "O": 66.67, "Zr": 3.67}, "how_its_cells_were_made": "The learned potential PET-MAD-S 1.6 cooled 6 melts of about 100 atoms (starting temperature 4200 to 4500 K) at 93 to 98 K/ps, with its pressure corrected to DFT's, to 45% of their starting temperature, and then to 300 K in a few ps. VASP, in r²SCAN+rVV10 without spin, then relaxed each glass's atoms and volume at 0 K. Springs kept the hot anions from pairing. So fast a quench leaves more disorder than a real glass has, and the composition may really crystallise or unmix.", "cell": "Number 6 of 6. One cell's values scatter about the glass's.", "atoms_in_the_cell": {"Hf": 29, "O": 66, "Zr": 4}, "structure": {"method": "A learned potential's quench, last relaxed in r²SCAN+rVV10 by our DFT code.", "cubic_cell_side_angstrom": 10.646, "positions_angstrom": {"Hf": [[0.92, 2.0, 3.89], [4.18, 3.12, 3.17], [7.22, 4.94, 1.23], [9.6, 0.19, 9.38], [3.96, 2.64, 6.3], [8.81, 8.42, 7.03], [5.65, 6.09, 3.79], [10.04, 4.94, 5.85], [9.19, 7.38, 0.17], [3.13, 6.58, 2.26], [8.49, 8.0, 3.63], [7.3, 3.0, 4.2], [6.61, 8.89, 9.46], [3.55, 9.56, 3.89], [4.88, 6.39, 10.26], [10.41, 4.82, 2.65], [1.23, 3.06, 8.41], [0.43, 9.53, 2.66], [2.16, 8.63, 9.72], [1.93, 0.83, 0.76], [9.15, 1.94, 1.53], [4.0, 3.24, 10.38], [6.59, 5.68, 6.84], [3.04, 5.54, 7.18], [4.76, 8.28, 7.05], [9.27, 1.82, 6.68], [4.03, 0.49, 8.75], [1.63, 5.6, 10.32], [6.6, 10.49, 4.55]], "O": [[2.85, 2.33, 4.45], [10.12, 0.66, 2.9], [7.61, 1.25, 5.52], [5.72, 7.07, 5.53], [4.88, 2.39, 8.22], [8.73, 8.83, 9.28], [3.29, 10.29, 10.45], [9.19, 5.61, 1.04], [1.15, 9.54, 0.81], [2.92, 4.36, 9.01], [0.23, 1.35, 8.13], [7.94, 3.21, 0.27], [4.91, 9.72, 5.47], [9.48, 8.39, 1.83], [5.75, 10.23, 8.2], [4.95, 6.14, 8.04], [8.59, 3.75, 2.65], [5.43, 1.57, 10.54], [5.35, 2.33, 4.71], [10.21, 3.62, 7.36], [4.59, 4.53, 6.26], [5.74, 4.39, 10.27], [3.18, 7.32, 6.11], [7.23, 4.05, 7.79], [2.84, 1.11, 7.17], [1.27, 5.79, 1.77], [10.02, 6.24, 4.1], [8.3, 1.55, 8.52], [0.24, 8.35, 6.83], [3.39, 4.95, 0.68], [6.01, 3.92, 2.63], [6.86, 7.83, 7.66], [0.71, 9.79, 8.96], [2.06, 0.28, 2.84], [8.18, 0.42, 0.36], [4.97, 0.15, 3.04], [2.54, 1.91, 9.72], [3.14, 7.42, 0.48], [2.26, 3.64, 6.76], [7.79, 8.95, 5.38], [10.25, 8.76, 4.33], [8.96, 3.29, 5.25], [7.41, 1.45, 2.78], [8.7, 6.35, 6.58], [2.42, 6.76, 8.78], [0.46, 4.16, 9.86], [1.95, 8.09, 3.22], [7.12, 6.79, 10.37], [0.37, 2.89, 2.05], [2.07, 9.62, 5.29], [0.37, 7.25, 10.16], [3.76, 5.06, 3.54], [4.41, 7.81, 3.38], [9.38, 10.35, 7.21], [5.31, 6.24, 1.6], [3.05, 9.41, 7.93], [10.64, 1.25, 0.15], [6.05, 9.23, 0.63], [0.27, 1.18, 5.58], [3.36, 2.34, 1.52], [0.57, 3.95, 4.34], [1.12, 5.87, 6.29], [4.76, 8.16, 9.28], [7.45, 6.43, 2.91], [7.31, 9.49, 2.98], [6.81, 4.83, 4.98]], "Zr": [[6.3, 0.3, 1.41], [6.86, 2.77, 9.2], [1.13, 10.37, 7.0], [1.2, 7.62, 5.25]]}}, "density": {"method": "The volume that VASP's r²SCAN+rVV10 gave after the learned potential's quench.", "known_error": "It was 4% from the measured density (root mean square) in 45 oxide glasses and dense films.", "g_per_cm3": 9.08}, "thermal_conductivity": {"method": "Calculated by the harmonic theory of Allen and Feldman, in r²SCAN+rVV10 without spin, by our plane-wave PAW DFT code. That relaxed the cell's atoms again at its volume, to 0.003 eV/Å, and found its force constants by perturbation theory, at 500 eV and Γ. They were interpolated to 4×4×4 wavevectors, with the long-ranged forces of the Born charges. A mode's diffusivity sums its couplings to the others by the heat flux, and we gave that sum's delta function a Gaussian's standard deviation of 1.2 meV, which is four spacings of the lower half of the modes. The modes have Bose–Einstein statistics, and the structure is frozen at every temperature. Anharmonicity, the long free paths of sound waves, any electrons' heat and a film's interfaces are left out.", "known_error": "It usually reads low, and it failed its check on films. For about 55 bulk oxide glasses at room temperature, it gave a median 0.8 of the measured value, and 0.65 to 1.1 for eight in ten. About a quarter of those were measured as diffusivities, which we multiplied by our own heat capacities. For 19 oxide and nitride films the median was 0.8 too, but that range was 0.5 to 1.6, and it predicted the changes between one laboratory's films no better than assuming none. In–Zn and In–Ga–Zn oxides read 0.45 to 0.75, and no oxide of Hf or Zr could be checked. Other temperatures are nearly unchecked, and the cold values can be much lower still, as Si₃N₄'s was at 100 K.", "at_300_k_w_per_m_k": 0.858, "along_x_y_and_z_at_300_k_w_per_m_k": [0.85, 0.882, 0.842], "by_temperature_w_per_m_k": {"100 K": 0.411, "150 K": 0.574, "200 K": 0.699, "250 K": 0.792, "300 K": 0.858, "400 K": 0.941, "500 K": 0.987, "600 K": 1.02}}, "dielectric_response": {"method": "Perturbation theory in r²SCAN+rVV10 by our DFT code, on a shifted 2×2×2 mesh, with the ions' part from the harmonic modes at Γ. One soft mode can dominate that part in a cell.", "known_error": "These weren't themselves checked against measurements. In 356 oxide cells both constants were a median 2% above those of a method in VASP, whose static constant erred by about 25% against measured oxides. That one was 1.6 to 1.8 times too high for five of nine films with much La or Zr, and only 0.4 to 0.6 of the four highest measured constants, those of Nb₂O₅, SrTa₂O₆, LaLuO₃ and a bismuth borate.", "electronic_dielectric_constant": 4.47, "static_dielectric_constant": 19.2, "mean_born_charges_e": {"Hf": 4.99, "O": -2.51, "Zr": 5.19}}, "run_times": ["r²SCAN+rVV10 relaxation, perturbation theory with a field and Allen–Feldman sums in our DFT code (99 atoms): 796 s on 16 vCPUs (AMD EPYC)."]}